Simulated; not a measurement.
{"formula": "RbLaTe4", "space_group": "P4/nbm", "property": "band gap", "method": {"name": "HSE06, without phonons or spin–orbit coupling, but for the values that name the coupling", "program": "dft", "known_error": "In our tests on 150 semiconductors to which it gave 1 to 4 eV, HSE06 missed the measured gap by 0.3 eV on average, and was up to about 1 eV too narrow in ionic ones."}, "notes": ["HSE06's band edges were sought on its k-mesh, at points where the ground state's bands lie at or near their edges, and where its own levels pointed to a narrower gap. So a place that symmetry doesn't fix is usually taken from those bands, and is only rough.", "The change that spin–orbit coupling makes to the gap is from HSE06 made self-consistent with it.", "In our tests on 16 gaps under 4 eV, HSE06 with the coupling was 0.2 eV narrower than measured on average, and it can be 1 eV narrower in an ionic crystal.", "Coordinates of k are in the reciprocal axes of the conventional cell."], "structure": {"origin_choice": 2, "cell": {"a": 7.005, "c": 9.102}, "sites": [["Rb", "2a", 0.25, 0.25, 0], ["La", "2b", 0.25, 0.25, 0.5], ["Te", "8m", 0.1091, 0.8909, 0.2864]], "relaxed_in": "r²SCAN+rVV10", "starting_structure": "a calculated one from the Alexandria database"}, "values": {"band_gap_eV": 1.0, "gap_type": "indirect", "valence_top_at": "Γ", "conduction_bottom_at": "near k = (0.27, 0.27, 0)", "least_direct_gap_eV": 1.81, "least_direct_gap_at": "Γ", "band_gap_with_spin_orbit_eV": 0.94, "least_direct_gap_with_spin_orbit_eV": 1.72}, "ground_state": {"method": "r²SCAN+rVV10", "program": "dft", "energy_above_hull_meV_per_atom": 0, "band_gap_eV": 0.7, "band_gap_with_spin_orbit_eV": 0.65, "magnetic_order": "none"}, "run_times": {"this_property": ["HSE06 single point with band energies, 2 runs (12 atoms, bands at 1 k-point): 9 s (8 k-points) and 59 s (32 k-points) on 16 vCPUs.", "HSE06+SOC single point with band energies (12 atoms, 8 k-points, bands at 1 k-point): 42 s on 32 vCPUs (Intel Xeon).", "Together these used 41 vCPU-minutes."]}}